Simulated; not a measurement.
{"formula": "KCrO3F", "space_group": "P1", "property": "band gap", "method": {"name": "HSE06, without phonons or spin–orbit coupling, but for the values that name the coupling", "program": "dft", "known_error": "We have no test on chromates, and in our tests on 35 oxides of other early transition metals with wide gaps, HSE06 lay 1.0 eV above the measured edge of absorption on average."}, "notes": ["The chromate ion also absorbs light below this gap, by an excitation within the ion, so the gap is no edge of absorption.", "Coordinates of k are in the reciprocal axes of the conventional cell."], "values": {"band_gap_eV": 4.29, "gap_type": "direct", "valence_top_at": "Γ", "conduction_bottom_at": "Γ", "least_direct_gap_eV": 4.29, "band_gap_with_spin_orbit_eV": 4.29}, "structure": {"cell": {"a": 5.482, "b": 5.484, "c": 7.444, "alpha": 110.99, "beta": 111.3, "gamma": 90.01}, "sites": [["K", "1a", 0, 0, 0], ["K", "1a", 0.2511, 0.7514, 0.5], ["Cr", "1a", 0.4812, 0.4946, 0.9942], ["Cr", "1a", 0.7445, 0.2367, 0.4946], ["O", "1a", 0.3343, 0.4726, 0.1395], ["O", "1a", 0.3163, 0.6427, 0.8492], ["O", "1a", 0.4514, 0.0787, 0.3529], ["O", "1a", 0.5169, 0.2077, 0.8562], ["O", "1a", 0.8905, 0.2762, 0.3537], ["O", "1a", 0.9099, 0.0812, 0.633], ["F", "1a", 0.7171, 0.5531, 0.657], ["F", "1a", 0.7998, 0.682, 0.1487]], "relaxed_in": "r²SCAN", "starting_structure": "a calculated one from the Materials Project"}, "ground_state": {"method": "r²SCAN", "program": "dft", "energy_above_hull_meV_per_atom": 0, "band_gap_eV": 3.03, "magnetic_order": "none"}, "notes_on_the_results": {"notes": ["The valence bands are as high at a point near k = (0.17, −0.03, 0.22), to within 0.01 eV.", "Spin–orbit coupling doesn't change the gap in r²SCAN on this structure, and so is taken not to change HSE06's."]}, "run_times": {"this_property": ["HSE06 single point with band energies (12 atoms, 36 k-points, bands at 7 k-points): 10 s on 16 vCPUs (AMD EPYC 9R45).", "r²SCAN+SOC single point with band energies (12 atoms, 54 k-points, with a search for the band edges over many further k-points): 69 s on 16 vCPUs (Intel Xeon).", "Together these used 21 vCPU-minutes.", "Of these, the runs added for a study of the band edges with spin–orbit coupling (methods run: r²SCAN+SOC) used 18 vCPU-minutes.", "A calculation may also rest on runs that weren't added for it."]}}